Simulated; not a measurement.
{"formula": "TaMnP", "space_group": "P-62m", "property": "Bader charges", "method": {"name": "r²SCAN, with Bader's analysis of the density", "program": "our DFT code", "known_error": "In our tests on over 100 crystals, our DFT code's and VASP's mean charges of an element differed by 0.01 e in the median, and by about 0.3 e at most, in perchlorates, where our DFT code's match a calculation with all the electrons."}, "notes": ["Sites are numbered by element in the order of the structure's list, and are given only where an element's atoms differ by 0.05 e or more.", "A Bader charge is not an oxidation state: in a salt it's usually smaller, and in an alloy it also counts how the atoms share the space.", "Our own script averages the atoms' charges, and gives any maximum of the density on a bond between two like atoms of a non-metal or metalloid to those atoms.", "Electrons between the atoms, as in an electride, count as an atom's unless the density has a maximum there.", "The values leave out spin–orbit coupling.", "The remaining notes are on the crystal's structure and ground state.", "r²SCAN can give a metal moments that are too large, or that the real one lacks, and can choose the wrong order."], "caution": "The crystal's structure or ground state is in some doubt; see the notes after the results.", "values": {"mean_charges_e": {"Ta": 1.23, "Mn": 0.33, "P": -1.56}, "charges_of_unlike_sites_e": {"P1": -1.4, "P2": -1.64}, "mean_basin_volumes_Å3": {"Ta": 13.4, "Mn": 10.6, "P": 16.0}}, "structure": {"cell": {"a": 6.315, "c": 3.467}, "sites": [["Ta", "3f", 0.4085, 0, 0], ["Mn", "3g", 0.7493, 0, 0.5], ["P", "1a", 0, 0, 0], ["P", "2d", "1/3", "2/3", 0.5]], "relaxed_in": "r²SCAN", "starting_structure": "a calculated one from the Open Quantum Materials Database"}, "ground_state": {"method": "r²SCAN", "program": "our DFT code", "energy_above_hull_meV_per_atom": 32, "magnetic_order": "ferrimagnetic"}, "notes_on_the_results": {"notes": ["The remaining notes are on the crystal's structure and ground state.", "The crystal lies 32 meV per atom above another structure of this formula, one from the Materials Project in space group Pnma.", "A non-collinear magnetic order, of which none was calculated, is likely to be lower.", "In its magnetic order, a distortion shifts atoms by up to 0.02 Å, which is averaged out in the structure that is given."]}, "run_times": {"this_property": ["Our DFT code, r²SCAN single point with Bader charges (9 atoms, 960 k-points, spin-polarised): 2.0 min on 16 vCPUs (Intel Xeon)."]}}